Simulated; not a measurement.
{"formula": "C14H10FN3O", "space_group": "P-1", "property": "effective masses", "method": {"name": "r²SCAN+rVV10 without spin–orbit coupling or phonons, as the bare bands' conductivity masses, averaged over each edge's carriers at 300 K", "program": "The DFT code and BoltzTraP2 26.3.1"}, "notes": ["A carrier's mass is the harmonic mean over directions.", "The distance to the next band is the least at one k-point, among the states within 0.1 eV of the edge.", "Coordinates of k are in the reciprocal axes of the conventional cell."], "caution": "The crystal's structure or ground state is in some doubt; see the notes after the results.", "values": {"electron_mass_mₑ": 5.1, "electron_masses_by_direction_mₑ": {"along a": 2.4, "at 6° from b": 6.8, "at 5° from the normal to the ab plane": 45}, "electron_density_of_states_mass_mₑ": 4.8, "effective_density_of_conduction_states_at_300_K_per_cm3": 2.6e+20, "conduction_bottom_at": "zone-boundary point k = (0.5, −0.5, 0)", "distance_to_the_next_conduction_band_eV": 0.26, "hole_mass_mₑ": 5.7, "hole_masses_by_direction_mₑ": {"at 6° from c": 2.6, "at 9° from the normal to the bc plane": 9.1, "at 8° from the normal to the ac plane": 26}, "hole_density_of_states_mass_mₑ": 7.8, "effective_density_of_valence_states_at_300_K_per_cm3": 5.4e+20, "valence_top_at": "near k = (0.51, 0.26, 0.43)", "distance_to_the_next_valence_band_eV": 0.0}, "structure": {"cell": {"a": 6.137, "b": 9.116, "c": 10.945, "alpha": 66.77, "beta": 79.71, "gamma": 87.21}, "sites": [["C", "2i", 0.0284, 0.4058, 0.375], ["C", "2i", 0.0193, 0.7795, 0.0777], ["C", "2i", 0.0113, 0.9604, 0.3181], ["C", "2i", 0.0589, 0.354, 0.1736], ["C", "2i", 0.0653, 0.9017, 0.218], ["C", "2i", 0.0669, 0.6476, 0.7062], ["C", "2i", 0.0873, 0.1894, 0.8067], ["C", "2i", 0.2014, 0.0724, 0.6052], ["C", "2i", 0.2466, 0.4632, 0.3364], ["C", "2i", 0.243, 0.8542, 0.0372], ["C", "2i", 0.2794, 0.4075, 0.1356], ["C", "2i", 0.2977, 0.2247, 0.7289], ["C", "2i", 0.3482, 0.1637, 0.6302], ["C", "2i", 0.3706, 0.4639, 0.2164], ["H", "2i", 0.0681, 0.6, 0.53], ["H", "2i", 0.1288, 1.0321, 0.3351], ["H", "2i", 0.1983, 0.7484, 0.8731], ["H", "2i", 0.2365, 0.693, 0.6757], ["H", "2i", 0.2537, 0.0279, 0.5265], ["H", "2i", 0.3208, 0.5041, 0.4006], ["H", "2i", 0.3762, 0.4017, 0.045], ["H", "2i", 0.3906, 0.9999, 0.1109], ["H", "2i", 0.4201, 0.292, 0.7468], ["H", "2i", 0.5414, 0.5077, 0.1853], ["O", "2i", 0.3852, 0.8569, 0.9398], ["N", "2i", 0.04, 0.7014, 0.9055], ["N", "2i", 0.0752, 0.288, 0.9853], ["N", "2i", 0.2621, 0.9228, 0.1255], ["F", "2i", 0.446, 0.805, 0.4465]], "relaxed_in": "r²SCAN+rVV10", "starting_structure": "a measured one from the Crystallography Open Database"}, "ground_state": {"method": "r²SCAN+rVV10", "program": "dft", "energy_above_hull_meV_per_atom": 272, "magnetic_order": "none"}, "notes_on_the_results": {"notes": ["The remaining notes are on the crystal's structure and ground state.", "Its volume ends 8% smaller and its cell's c ends 6% shorter than in the measured structure from which it began. The calculation leaves out thermal and zero-point expansion.", "In our tests on crystals of molecules, so narrow a gap in r²SCAN+rVV10 was typically 25 to 40% narrower than HSE06's, which may itself be too narrow."], "on_the_method": {"known_error": "We have no test on crystals of molecules or on bands as narrow as its electrons' and holes', whose masses depend strongly on the functional, and whose real carriers often hop as small polarons."}}, "run_times": {"this_property": ["r²SCAN+rVV10 single point with band energies, 6 runs (58 atoms, 24 k-points): from 5 s (bands at 1 k-point) to 2.6 min (bands at 320 k-points) on 16 vCPUs, summing to 5.4 min.", "BoltzTraP2, band interpolation and Boltzmann transport (58 atoms, 6 bands, 405 irreducible k-points): 5 s on 4 vCPUs (AMD EPYC).", "Together these used 87 vCPU-minutes."]}}